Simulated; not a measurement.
{"formula": "Hf3ZrO8", "space_group": "P-1", "property": "point defect", "of": {"defect": "Zr on Hf's site", "site": ["Hf", "2i", 0.2232, 0.2082, 0.4791]}, "method": {"name": "DD-RSH-CAM supercell at one k-point, with the atoms held where r²SCAN left them after a search in PBEsol, and corrected for its size", "program": "VASP 6.6.1, with our DFT code for the band gap and the permittivities, and pydefect 0.10.1 for the correction", "known_error": "This sort of defect wasn't checked systematically, but donors' levels deeper than 0.1 eV were 0.4 eV from measured ones on average, and anion vacancies' 0.2 eV."}, "notes": ["An electron that might trap itself beside it wasn't sought.", "The remaining notes are on the crystal's structure and ground state.", "The gap in r²SCAN is typically 20 to 30% too narrow, by our tests."], "caution": "Some of these results are doubtful; see the notes after them.", "values": {"stable_charges": null, "transition_levels": null}, "structure": {"cell": {"a": 5.124, "b": 5.304, "c": 10.385, "alpha": 89.94, "beta": 89.92, "gamma": 80.54}, "sites": [["Hf", "2i", 0.2232, 0.2082, 0.4791], ["Hf", "2i", 0.2236, 0.2084, 0.9794], ["Hf", "2i", 0.2244, 0.7089, 0.7712], ["Zr", "2i", 0.224, 0.7088, 0.2711], ["O", "2i", 0.0497, 0.9791, 0.1281], ["O", "2i", 0.0504, 0.4769, 0.1206], ["O", "2i", 0.0526, 0.9777, 0.6284], ["O", "2i", 0.0536, 0.4797, 0.6207], ["O", "2i", 0.4289, 0.3458, 0.8335], ["O", "2i", 0.4303, 0.342, 0.3333], ["O", "2i", 0.4306, 0.844, 0.4175], ["O", "2i", 0.4314, 0.8451, 0.9164]], "relaxed_in": "r²SCAN", "starting_structure": "an ordered model of a disordered alloy, made by putting other elements into a structure from the Materials Project or the Crystallography Open Database and relaxing it with the learned potential PET-OMat"}, "ground_state": {"method": "r²SCAN", "program": "our DFT code", "energy_above_hull_meV_per_atom": 0, "magnetic_order": "none"}, "notes_on_the_results": {"notes": ["Charges from +2 to −2 were calculated, in a supercell of 96 atoms whose images lie 10.6 Å apart. There, at one mean-value k-point, away from Γ, VASP relaxed 16 defect structures with PBEsol, and then, with r²SCAN, the best at each charge that the defect held. A relaxation stops, often at its first step in the second functional, once it is predicted to gain under 4 meV more in the first or 8 meV in the second, and that gain is counted. One that runs out of steps may have up to 50 meV left. The size correction (after Kumagai and Oba) uses a static permittivity of 15 to 21 by axis. Of three sites it is on the one that is lowest at a charge of 0, by 0.00 and 0.00 eV in PBEsol. Its other charges were started only there, and on another site its levels may differ.", "VASP then ran DD-RSH-CAM on five of the defect's structures and on the perfect cell, with the atoms held. Those are the states that were stable in r²SCAN or might become so, and the hybrid hasn't tested any other charge. The valence-band top is the perfect cell's highest level, moved by r²SCAN's step from its k-point to the true top, and the gap of 6.6 eV is DD-RSH-CAM's by our DFT code. These values leave out spin–orbit coupling, which hardly changes the ground state's gap. DD-RSH-CAM's share of exact exchange falls from 100% at short range to 22% at long range, which is the inverse of the crystal's electronic permittivity, and is half way between at 0.3 Å. Where a band edge is made of d levels whose shell isn't full, DD-RSH-CAM's gap can be far too wide: by 1 to 3 eV in the monoxides from MnO to NiO (Liu et al., 2020, J. Phys.: Condens. Matter 32, 015502). In our tests it is 0.7 eV too wide in TiO₂, whose shell is empty, and in LiCoO₂, whose cobalt has no moment, it is 6.5 eV where HSE06 gives 4.2.", "Its levels in DD-RSH-CAM aren't settled, since at a charge of −1 and −2 a carrier has a wide orbital, which in so small a cell gains up to 0.4 eV too much by exchange with itself.", "Counting from the valence-band top, the study from r²SCAN's energies, in HSE06's gap of 5.5 eV, has (+1/0) at 0.35 eV. That puts (+1/0) 5.16 eV below HSE06's conduction-band bottom. That study's energy at a charge of +1 isn't plain r²SCAN's, whose self-interaction tends to spread a carrier. The trapped hole's energy is taken from its orbital, as calculated in the same structure without that carrier. Not all of that study's levels are settled.", "These further numbers aren't settled. By DD-RSH-CAM's own states, at +2, +1, 0, −1 and −2, the metastable (+1/0) lies 0.86 eV above the valence-band top, (+2/0) lies 0.93 eV above the valence-band top, (0/−1) lies 0.28 eV below the conduction-band bottom and (−1/−2) lies 0.11 eV below the conduction-band bottom. The energy of so spread an electron depends on the cell. At its one k-point, the perfect crystal's lowest empty level lies 0.05 eV above the conduction-band bottom, and the electron gains up to 0.37 eV by exchange with itself."]}, "run_times": {"this_property": ["Our DFT code, r²SCAN DFPT permittivity and Born charges with their ground state (24 atoms, 40 k-points, further k-points of its own for the field's response): 30 s on 16 vCPUs (AMD EPYC).", "Our DFT code, RPA@r²SCAN dielectric matrix at one q-point with its ground state (24 atoms, 4 k-points, 1,162 empty bands, 150 eV screening cutoff): 43 s on 16 vCPUs (AMD EPYC).", "Our DFT code, DD-RSH-CAM single point (24 atoms, 18 k-points): 2.0 min on 16 vCPUs (AMD EPYC).", "Our DFT code, DD-RSH-CAM's screened stand-in single point with band energies (24 atoms, 18 k-points, bands at 2 k-points): 2.7 min on 16 vCPUs (AMD EPYC).", "Our DFT code, r²SCAN single point (24 atoms, 40 k-points): 18 s on 4 vCPUs (AMD EPYC).", "Our DFT code, HSE06 single point with band energies (24 atoms, 18 k-points, bands at 2 k-points): 1.8 min on 16 vCPUs (AMD EPYC).", "Our DFT code, r²SCAN single point with band energies (24 atoms, 72 k-points, bands at 4 k-points): 12 s on 16 vCPUs (AMD EPYC).", "Our DFT code, r²SCAN DFPT Γ-point phonons, permittivity and Born charges with their ground state (24 atoms, 40 k-points, further k-points of its own for the field's response): 94 s on 16 vCPUs (AMD EPYC).", "pydefect, finite-size charge corrections, 26 runs: 2 to 7 s each on 4 vCPUs (AMD EPYC), summing to 83 s.", "Its runs, timed or not, include those on the perfect crystal, and the semilocal search for the defect's structures."]}}